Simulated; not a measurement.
{"formula": "YCo5", "space_group": "P6/mmm", "property": "phonon-limited electrical resistivity", "method": {"name": "An attempt at harmonic phonons and their coupling to each spin's electrons by linear response in PBEsol, without spin–orbit coupling", "program": "dft", "known_error": "It leaves out magnons and disorder of the spins, and in our tests it gave 0.24 to 0.79 times the measured resistivities of seven magnets that are ordered at 300 K, and Fe's current a polarisation of 21%, against 77% measured in a film (arXiv:2412.20531)."}, "notes": ["It's in PBEsol since we don't run r²SCAN's linear response on magnets.", "The remaining notes are on the crystal's structure and ground state.", "A real form can lie above another if it is made at high pressure or temperature. DFT can also misrank two forms, as r²SCAN puts rutile above anatase, and hcp Co above bcc.", "r²SCAN puts the magnetic metals Cr, Fe and Co too low in energy beside many of their compounds, so one that has been made can seem unstable, most of all where that element is among its competing phases.", "r²SCAN can give a metal moments that are too large, or that the real one lacks, and can choose the wrong order."], "caution": "The crystal's structure or ground state is in some doubt; see the notes after the results.", "structure": {"cell": {"a": 4.95, "c": 3.893}, "sites": [["Y", "1a", 0, 0, 0], ["Co", "2c", "1/3", "2/3", 0], ["Co", "3g", 0.5, 0, 0.5]], "relaxed_in": "r²SCAN", "starting_structure": "a measured one from the Crystallography Open Database"}, "values": {"resistivity_300K_microohm_cm": null}, "measured": ["The measured Curie temperature is 987 K (quoted by Patrick et al., arXiv:1708.00288, 2017)."], "ground_state": {"method": "r²SCAN", "program": "dft", "energy_above_hull_meV_per_atom": 24, "magnetic_order": "ferromagnetic"}, "notes_on_the_results": {"notes": ["No value is given. In PBEsol it has an imaginary harmonic phonon, of 4.5i meV at q = (0.33, 0, 0.33) in the reciprocal axes of the cell that is given. In this magnetic order the crystal may distort, or be held by its atoms' own motion, or the functional may be wrong. A mode this small can also come from too few k-points. In that phonon, Co has 89% of the atoms' mean square displacement and Y 11%. That displacement is 89% in the plane of a and b and 11% along c. Of the mean square motion between Co and its nearest neighbours (Co), 4% is along the bonds and the rest across them. The run stops at the first phonon past about 2.5i meV, so any that it hadn't reached may be more strongly imaginary. For the linear response, the crystal was first relaxed again in PBEsol, where its volume is 4.5% smaller and its cell's proportions change by 3%. The moments within its atoms' spheres are 19% below the ground state's, and its net moment is 6.91 μB per formula unit, against the ground state's 7.95.", "The remaining notes are on the crystal's structure and ground state.", "The search of magnetic orders also led to another form, with space group Cmmm and 13.86 Å³ per atom, which is 11 meV per atom lower.", "Another structure of this formula, one built by analogy with a form of LaCo₅, in space group Imma, lies 12 meV per atom below the crystal."]}, "run_times": {"this_property": ["PBEsol single point, 2 runs (6 atoms, spin-polarised): 5 s (150 k-points) and 8 s (1,300 k-points) on 4 vCPUs.", "PBEsol relaxation (6 atoms, 640 k-points, spin-polarised, 7 steps): 22 s on 4 vCPUs (Intel Xeon).", "PBEsol DFPT electron–phonon coupling with its ground state and Boltzmann resistivity, stopped early after an imaginary phonon (6 atoms, 9×9×9 k-mesh, 3×3×3 q-mesh, spin-polarised): 24 min on 60 vCPUs (AMD EPYC).", "Together these used 24 vCPU-hours."]}}